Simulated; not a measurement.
{"formula": "KTaP2O6(P2O7)", "space_group": "P2_12_12_1", "property": "point defect", "of": {"defect": "O vacancy", "site": ["O", "4a", 0.0989, 0.399, 0.9158]}, "method": {"name": "DD-RSH-CAM supercell at one k-point, with the atoms held where r²SCAN left them after a search in PBEsol, and corrected for its size", "program": "VASP 6.6.1, with our DFT code for the band gap and the permittivities, and pydefect 0.10.1 for the correction", "known_error": "Seven anion vacancies' levels were 0.2 eV from measured ones on average."}, "notes": ["Only the nearest neighbours are listed, so longer bonds may be left out.", "The remaining notes are on the crystal's structure and ground state.", "In a wide-gap oxide of Ti, V, Nb, Ta, Mo or W, the gap in r²SCAN is typically 0 to 15% below the measured edge of absorption, by our tests.", "With spin–orbit coupling a gap in r²SCAN is usually too narrow, so it needn't be nearer the real one than the gap without."], "caution": "Some of these results are doubtful; see the notes after them.", "values": {"host_band_gap_eV": 8.06, "stable_charges": [2, 0], "further_charges_may_be_stable": true, "transition_levels": [{"charges": "+2/0", "above_valence_band_eV": 4.18, "below_conduction_band_eV": 3.88}]}, "structure": {"cell": {"a": 7.072, "b": 8.453, "c": 17.972}, "sites": [["K", "4a", 0.2402, 0.2006, 0.024], ["Ta", "4a", 0.2273, 0.7812, 0.7906], ["P", "4a", 0.0587, 0.7868, 0.073], ["P", "4a", 0.0803, 0.3921, 0.5729], ["P", "4a", 0.0992, 0.8418, 0.3207], ["P", "4a", 0.0984, 0.4005, 0.8344], ["O", "4a", 0.0083, 0.2688, 0.5119], ["O", "4a", 0.0052, 0.8328, 0.8542], ["O", "4a", 0.042, 0.557, 0.5543], ["O", "4a", 0.0523, 0.8414, 0.4], ["O", "4a", 0.0683, 0.3005, 0.2317], ["O", "4a", 0.0833, 0.8321, 0.7022], ["O", "4a", 0.0989, 0.399, 0.9158], ["O", "4a", 0.1168, 0.2394, 0.3828], ["O", "4a", 0.1346, 0.563, 0.7976], ["O", "4a", 0.15, 0.9361, 0.0919], ["O", "4a", 0.185, 0.9974, 0.2905], ["O", "4a", 0.1978, 0.6384, 0.0787], ["O", "4a", 0.2436, 0.7075, 0.2961]], "relaxed_in": "r²SCAN", "starting_structure": "a calculated one from the Materials Project"}, "ground_state": {"method": "r²SCAN", "program": "our DFT code", "energy_above_hull_meV_per_atom": 0, "magnetic_order": "none"}, "notes_on_the_results": {"notes": ["Charges from +2 to 0 were calculated, in a supercell of 152 atoms whose images lie 11.0 Å apart. There, at one mean-value k-point, away from Γ, VASP relaxed eight defect structures with PBEsol, and then, with r²SCAN, the best at each charge that the defect held. A relaxation stops, often at its first step in the second functional, once it is predicted to gain under 4 meV more in the first or 8 meV in the second, and that gain is counted. One that runs out of steps may have up to 50 meV left. The size correction (after Kumagai and Oba) uses a static permittivity of 6.5 to 8.0 by axis. Of three sites it is on the one that is lowest at a charge of +2, by 0.47 and 1.91 eV in PBEsol. Its other charges were started only there, and on another site its levels may differ. Of the 13 sites that O has, only three were calculated.", "VASP then ran DD-RSH-CAM on three of the defect's structures and on the perfect cell, with the atoms held. Those are the states that were stable in r²SCAN or might become so, and the hybrid hasn't tested any other charge. The valence-band top is the perfect cell's highest level, moved by r²SCAN's step from its k-point to the true top, and the gap of 8.1 eV is DD-RSH-CAM's by our DFT code. These values leave out spin–orbit coupling, which narrows the ground state's gap by 0.11 eV. DD-RSH-CAM's share of exact exchange falls from 100% at short range to 37% at long range, which is the inverse of the crystal's electronic permittivity, and is half way between at 0.4 Å. Where a band edge is made of d levels whose shell isn't full, DD-RSH-CAM's gap can be far too wide: by 1 to 3 eV in the monoxides from MnO to NiO (Liu et al., 2020, J. Phys.: Condens. Matter 32, 015502). In our tests it is 0.7 eV too wide in TiO₂, whose shell is empty, and in LiCoO₂, whose cobalt has no moment, it is 6.5 eV where HSE06 gives 4.2.", "As the Fermi level rises through the gap, the defect's charge goes from +2 to 0. (+2/0) lies 4.18 eV above the valence-band top and 3.88 eV below the conduction-band bottom. It takes more than one electron at once (negative U), and there the charge +1 lies 0.25 eV higher. No negative state was found to be stable in the gap.", "Counting from the valence-band top, the study from r²SCAN's energies, in HSE06's gap of 5.4 eV, has (+2/0) at 2.42 eV. That puts (+2/0) 3.01 eV below HSE06's conduction-band bottom.", "At a charge of +2, one P atom nearby moves 1.6 Å away from the site, and then has 4 O at 1.48 to 1.65 Å. At a charge of 0, its nearest P (at first 1.46 Å away) moves about 0.15 Å inwards.", "At a charge of 0, DD-RSH-CAM leaves a force of 1.9 eV/Å, net of any in the perfect cell, on an atom, so that state might gain up to some tenths of an eV by relaxing.", "No run was made at a negative charge, since the search stops where PBEsol shows no level of the defect's own for more electrons, so such a state isn't ruled out.", "The remaining notes are on the crystal's structure and ground state.", "The ground state's band edges weren't searched for again with spin–orbit coupling, so its gap with that may be too wide."]}, "run_times": {"this_property": ["Our DFT code, r²SCAN DFPT permittivity and Born charges with their ground state (76 atoms, 8 k-points, further k-points of its own for the field's response): 94 s on 16 vCPUs (Intel Xeon).", "Our DFT code, RPA@r²SCAN dielectric matrix at one q-point with its ground state (76 atoms, 2 k-points, 4,482 empty bands, 100 eV screening cutoff): 23 min on 16 vCPUs (Intel Xeon).", "Our DFT code, DD-RSH-CAM single point (76 atoms, 9 k-points): 8.6 min on 32 vCPUs (Intel Xeon).", "Our DFT code, DD-RSH-CAM's screened stand-in single point with band energies (76 atoms, 9 k-points, bands at 1 k-point): 8.2 min on 32 vCPUs (Intel Xeon).", "Our DFT code, HSE06 single point with band energies (76 atoms, 9 k-points, bands at 1 k-point): 7.1 min on 32 vCPUs (AMD EPYC).", "Our DFT code, r²SCAN single point with band energies (76 atoms, 16 k-points, bands at 4 k-points): 94 s on 16 vCPUs (Intel Xeon).", "Our DFT code, r²SCAN DFPT Γ-point phonons, permittivity and Born charges with their ground state (76 atoms, 8 k-points, further k-points of its own for the field's response): 23 min on 16 vCPUs (Intel Xeon).", "pydefect, finite-size charge corrections, 10 runs: 2 to 4 s each on 4 vCPUs, summing to 26 s.", "Its runs, timed or not, include those on the perfect crystal, and the semilocal search for the defect's structures."]}}